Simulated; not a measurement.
{"formula": "La3Rh6Ge5", "space_group": "Pmmn", "property": "Bader charges", "method": {"name": "r²SCAN, with Bader's analysis of the density", "program": "our DFT code", "known_error": "In our tests on over 100 crystals, our DFT code's and VASP's mean charges of an element differed by 0.01 e in the median, and by about 0.3 e at most, in perchlorates, where our DFT code's match a calculation with all the electrons."}, "notes": ["Sites are numbered by element in the order of the structure's list, and are given only where an element's atoms differ by 0.05 e or more.", "A Bader charge is not an oxidation state: in a salt it's usually smaller, and in an alloy it also counts how the atoms share the space.", "Our own script averages the atoms' charges, and gives any maximum of the density on a bond between two like atoms of a non-metal or metalloid to those atoms.", "Electrons between the atoms, as in an electride, count as an atom's unless the density has a maximum there."], "structure": {"origin_choice": 2, "cell": {"a": 4.112, "b": 12.71, "c": 10.2}, "sites": [["La", "2a", 0.25, 0.25, 0.2472], ["La", "4e", 0.25, 0.5946, 0.2405], ["Rh", "2b", 0.25, 0.75, 0.0041], ["Rh", "2b", 0.25, 0.75, 0.5233], ["Rh", "4e", 0.25, 0.08, 0.4897], ["Rh", "4e", 0.25, 0.5482, 0.8974], ["Ge", "2a", 0.25, 0.25, 0.6046], ["Ge", "4e", 0.25, 0.1257, 0.9951], ["Ge", "4e", 0.25, 0.5746, 0.645]], "relaxed_in": "r²SCAN", "starting_structure": "a calculated one from the Alexandria database"}, "values": {"mean_charges_e": {"La": 1.56, "Rh": -0.69, "Ge": -0.11}, "charges_of_unlike_sites_e": {"Rh1": -0.75, "Rh2": -0.67, "Rh3": -0.62, "Rh4": -0.74, "Ge1": -0.26, "Ge2": -0.06, "Ge3": -0.08}, "mean_basin_volumes_Å3": {"La": 21.0, "Rh": 19.4, "Ge": 17.4}}, "ground_state": {"method": "r²SCAN", "program": "our DFT code", "energy_above_hull_meV_per_atom": 35, "magnetic_order": "none"}, "run_times": {"this_property": ["Our DFT code, r²SCAN single point with Bader charges (28 atoms, 162 k-points): 51 s on 16 vCPUs (Intel Xeon)."]}}